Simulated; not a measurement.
{"formula": "KEuVSe4", "space_group": "P2_1/m", "property": "refractive index and optical absorption", "method": {"name": "r²SCAN+rVV10 by independent particles, moved to HSE06's gap, without excitons, local fields, phonons or spin–orbit coupling", "program": "dft", "known_error": "Our tests don't cover a spectrum that fails its checks."}, "notes": ["The remaining notes are on the crystal's structure and ground state.", "r²SCAN can make the volume of a compound of divalent Eu 5% too small.", "r²SCAN puts europium's filled 4f states too high, so the real gap may be much wider than r²SCAN's.", "r²SCAN+rVV10 can choose the wrong magnetic order, or give one to a crystal that really has none."], "caution": "Some of these results are doubtful; see the notes after them.", "structure": {"cell": {"a": 6.796, "b": 6.831, "c": 8.933, "beta": 108.05}, "sites": [["K", "2e", 0.2249, 0.25, 0.4306], ["Eu", "2e", 0.2701, 0.25, 0.9528], ["V", "2e", 0.7072, 0.25, 0.8105], ["Se", "2e", 0.8951, 0.25, 0.0698], ["Se", "2e", 0.9098, 0.25, 0.6504], ["Se", "4f", 0.4848, 0.5092, 0.7608]], "relaxed_in": "r²SCAN+rVV10", "starting_structure": "a calculated one from the Open Quantum Materials Database"}, "values": {"refractive_index_at_589_nm": null, "onset_of_direct_absorption_at_1_per_μm_eV": null}, "ground_state": {"method": "r²SCAN+rVV10", "program": "dft", "energy_above_hull_meV_per_atom": 6, "magnetic_order": "ferromagnetic", "kind_of_order_is_decided_in_this_method": false}, "notes_on_the_results": {"notes": ["The unshifted direct gap is under 0.15 eV. The dipoles grow as one over that gap, and a shift doesn't shrink them, so the absorption near the edge can be far too high. So none of the figures in these notes is given as a value.", "Optical spectrum by independent particles, in the DFT code with r²SCAN+rVV10, without excitons, local fields, phonons or spin–orbit coupling. Every transition is moved up by 1.02 eV, which makes the least direct gap 1.10 eV, as in HSE06. That is also its band gap.", "The transition across r²SCAN+rVV10's least direct gap, at Γ, is forbidden or nearly so: its Kane energy 2|p|²/m is under 0.01 eV. The first one at that point whose mean Kane energy is 1 eV or more lies 1.99 eV higher.", "Averaged over polarisations, absorption reaches 1 per μm (10⁴ cm⁻¹) at 1.21 eV, which is 0.10 eV above the band gap of 1.10 eV, and 10 per μm at 1.45 eV. At 589 nm (2.10 eV) it is 7.5 per μm.", "Some polarisation reaches 1 per μm at 1.20 eV, and at 1.31 eV all of them do, a spread of 0.11 eV. The first polarisation lies along b and the last perpendicular to the ab plane, 90° apart.", "Up to 8 eV, the mean ε₂, smoothed by 0.1 eV, has peaks of 6.3 at 1.6 eV, 2.0 at 2.2 eV and 7.6 at 4.3 eV.", "With the ions held, the mean permittivity is 7.55 in the static limit, for a long-wave index of 2.75 and a birefringence of 0.369. At 589 nm the mean refractive index is 2.67 (2.51 at 32° from c, 2.59 along b and 2.92 at 14° from a), with a birefringence of 0.414. That photon's energy lies above the direct gap, so the index there is the real part of a complex one, and can change fast with the wavelength. The mean index rises by 0.4889 from 656 to 486 nm, for an Abbe number of 3.4, which doesn't count, since the crystal absorbs at or near those wavelengths.", "Sunlight (AM1.5G) offers 44.1 mA/cm² above the band gap of 1.10 eV, of which a film 500 nm thick on a mirror, with no reflection at its front, absorbs 40.2. With only the radiative loss of a perfect absorber with that gap, the film's efficiency would be 30.0%.", "The shift exceeds the gap that it corrects, so the strength of the absorption near the edge is uncertain. In a magnet one shift for all transitions is crude, and those within an ion's own shell, which colour many such crystals, are missing. r²SCAN+rVV10 misplaces the f levels of Eu, so the transitions from or to them are unreliable.", "The remaining notes are on the crystal's structure and ground state.", "The magnetic order is undecided, since the lowest states are too close to rank with confidence."]}, "run_times": {"this_property": ["HSE06 single point with band energies (14 atoms, 3×3×3 k-mesh, bands at 8 k-points, spin-polarised): 93 s on 16 vCPUs (Intel Xeon).", "r²SCAN+rVV10 single point with independent-particle optics (14 atoms, 240 k-points, 120-point k-mesh for the optics, 215 bands, k·p interpolation between the k-points, spin-polarised): 2.7 min on 16 vCPUs (Intel Xeon).", "r²SCAN+rVV10 single point with independent-particle optics (14 atoms, 240 k-points, 1 k-point for the optics, 53 empty bands, spin-polarised): 5.0 min on 16 vCPUs (Intel Xeon).", "Together these used 2.5 vCPU-hours."]}}